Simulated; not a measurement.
{"formula": "CdGaSbS", "space_group": "R3m", "property": "refractive index and optical absorption", "method": {"name": "r²SCAN+rVV10 by independent particles, moved to HSE06's gap, without excitons, local fields, phonons or spin–orbit coupling", "program": "dft", "known_error": "In our tests on 54 crystals with direct gaps over 1.2 eV, it missed the refractive index measured below the gap by 3% on average, while Abbe numbers were about a quarter too high, and absorption near the edge was often only half the measured."}, "notes": ["If p, d or f levels of Sb form a band edge, spin–orbit coupling mixes them, which can shrink the spread between polarisations.", "The remaining notes are on the crystal's structure and ground state.", "Without spin–orbit coupling, a narrow gap in r²SCAN+rVV10 of a compound of Sb, Te, Hg or Tl can be too wide as well as too narrow.", "With spin–orbit coupling a gap in r²SCAN+rVV10 is usually too narrow, so it needn't be nearer the real one than the gap without."], "caution": "Some of these results are doubtful; see the notes after them.", "values": {"refractive_index_at_long_wavelengths": 2.95, "electronic_permittivity": 8.69, "refractive_index_at_589_nm": 3.35, "refractive_index_at_589_nm_by_polarisation": {"across c": 3.41, "along c": 3.21}, "birefringence_at_long_wavelengths": 0.186, "birefringence_at_589_nm": 0.199, "abbe_number": null, "onset_of_direct_absorption_at_1_per_μm_eV": 1.7, "onset_above_band_gap_eV": 0.79, "onset_of_direct_absorption_at_10_per_μm_eV": 2.56, "direct_absorption_at_589_nm_per_μm": 7.6, "efficiency_of_an_ideal_solar_cell_0.5_μm_thick_by_direct_absorption_percent": 20.6}, "structure": {"cell": {"a": 4.238, "c": 20.653}, "sites": [["Cd", "3a", 0, 0, 0], ["Ga", "3a", 0, 0, 0.489], ["Sb", "3a", 0, 0, 0.8655], ["S", "3a", 0, 0, 0.3762]], "relaxed_in": "r²SCAN+rVV10", "starting_structure": "a calculated one, made by putting other elements into a structure from the Materials Project or the Crystallography Open Database and relaxing it with the learned potential PET-OMat"}, "ground_state": {"method": "r²SCAN+rVV10", "program": "dft", "energy_above_hull_meV_per_atom": 14, "magnetic_order": "none"}, "notes_on_the_results": {"notes": ["Every transition is moved up by 0.39 eV, which makes the least direct gap 0.91 eV, as in HSE06. That is also its band gap.", "The transition across r²SCAN+rVV10's least direct gap, at Γ, is allowed: its Kane energy 2|p|²/m is 2.3 eV, as a mean over polarisations (3.4 across c and 0.00 along c). That is summed over the 2 transitions within about 0.03 eV of the lowest.", "Direct absorption that is under 1 per μm, but can still matter in a thick piece, begins at the least direct gap of 0.91 eV.", "Some polarisation reaches 1 per μm at 1.02 eV, but from 1.25 to 1.63 eV none does, and only at 1.80 eV do they all. By axis, it is first reached at 1.02 eV across c and 1.80 eV along c.", "Up to 8 eV, the mean ε₂, smoothed, has peaks of 13 at 3.8 eV and 11 at 4.6 eV.", "Light of 589 nm lies above the direct gap, so the index there is the real part of a complex one, which we haven't tested and which can change fast with the wavelength. The mean index doesn't rise from 656 nm to 486, where it is 3.47 and 3.46, so it has no Abbe number.", "Sunlight (AM1.5G) offers 52.1 mA/cm² above the band gap of 0.91 eV, of which a film 500 nm thick on a mirror, with no reflection at its front, absorbs 36.5. With only the radiative loss of a perfect absorber with that gap, a film's efficiency would be 20.6%.", "Spin–orbit coupling, which is left out, narrows the least direct gap by 0.23 eV, and may move the onsets by as much. The absorption at 589 nm could then be much stronger.", "A weaker band lies below the main absorption, and the onset at 1 per μm may be either's.", "The onsets share the error of HSE06's gap. In our tests on 27 semiconductors to which it gave under 1 eV, HSE06 missed the measured gap by 0.2 eV on average."]}, "run_times": {"this_property": ["HSE06 single point with band energies (4 atoms, 196 k-points, bands at 1 k-point): 26 s on 16 vCPUs (AMD EPYC).", "r²SCAN+rVV10 single point with independent-particle optics, 2 runs (4 atoms, 338 k-points): 8 s (1 k-point for the optics, 7 empty bands) and 5.2 min (20 empty bands) on 4 vCPUs (AMD EPYC).", "Together these used 28 vCPU-minutes."]}}